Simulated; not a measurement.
{"formula": "SiS2", "space_group": "P2_1/c", "property": "point defect", "of": {"defect": "B on Si's site"}, "method": {"name": "r²SCAN+rVV10 supercell at one k-point, searched from several starting structures in PBEsol, corrected for its size, and set against HSE06's band edges", "program": "VASP 6.6.1, with our DFT code for the band edges and the permittivity, and pydefect 0.10.1 for the correction", "known_error": "Twenty-four acceptors' levels were 0.26 eV from measured ones on average, and mostly too deep, and localised holes were up to 0.8 eV too deep; formation energies were 0.5 eV off for Schottky and Frenkel pairs, nearly all in halides, and a like calculation of neutral oxygen vacancies was 0.8 eV off."}, "notes": ["Charges from +1 to −1 were calculated, in a supercell of 48 atoms whose images lie 10.8 Å apart. There, at one mean-value k-point, away from Γ, VASP relaxed seven defect structures with PBEsol, and then, with r²SCAN+rVV10, the best at each charge that the defect held. A relaxation stops, often at its first step in the second functional, once it is predicted to gain under 4 meV more in the first or 8 meV in the second, and that gain is counted. One that runs out of steps may have up to 50 meV left. The size correction (after Kumagai and Oba) uses a static permittivity of 4.1 to 6.7 by axis.", "This B has no valence electron left to give once the defect's charge is −1, so at +1 the further holes are on the host's atoms, some of which may have formed a new bond. Only the nearest neighbours are listed, so longer bonds may be left out. HSE06 often makes so wide a gap too narrow, by a few tenths of an eV or, in the widest, by over 2 eV, so levels may lie further from one edge or both than is given, and one just inside the true gap may be missed. The edges' error also passes into the formation energies of charged states, and of those with a shallow or localised carrier.", "The remaining notes are on the crystal's structure and ground state.", "The gap in r²SCAN+rVV10 is typically 20 to 30% too narrow, by our tests."], "caution": "Some of these results are doubtful; see the notes after them.", "values": {"host_band_gap_eV": 4.08, "stable_charges": [1, 0, -1], "transition_levels": [{"charges": "+1/0", "above_valence_band_eV": null, "below_conduction_band_eV": null}, {"charges": "0/-1", "above_valence_band_eV": 1.48, "below_conduction_band_eV": 2.6, "kind": "hole localised at the defect"}], "formation_energy_with_fermi_level_at_valence_band_top_eV": {"+1": 0.82, "0": 1.16, "-1": 2.64}, "formation_energy_with_fermi_level_in_mid_gap_eV": 0.6, "growth_for_these_energies": {"favours_the_defect": "most", "chemical_potentials_from_elements_at_0_K_eV": {"B": -0.75, "Si": -1.67}, "in_equilibrium_with": ["solid BS₂"]}, "unpaired_electrons": {"+1": 0, "0": 1, "-1": 0}, "capture_of_a_carrier": {"charge_before": 0, "captures": "electron", "zero_phonon_line_eV": 2.6, "relaxation_energy_eV": 0.59, "mean_phonon_energy_meV": 50, "huang_rhys_factor": 11.9, "classical_barrier_to_nonradiative_capture_eV": 1.69, "emission_peak_if_radiative_eV": 2.0, "emission_width_at_300_K_eV": 0.47}}, "structure": {"cell": {"a": 6.192, "b": 7.814, "c": 5.843, "beta": 103.78}, "sites": [["Si", "4e", 0.1223, 0.1352, 0.1171], ["S", "4e", 0.2286, 0.6065, 0.5115], ["S", "4e", 0.2521, 0.1412, 0.4903]], "relaxed_in": "r²SCAN+rVV10", "starting_structure": "a calculated one from the Materials Project"}, "ground_state": {"method": "r²SCAN+rVV10", "program": "our DFT code", "energy_above_hull_meV_per_atom": 0, "magnetic_order": "none"}, "notes_on_the_results": {"notes": ["Aligned by the mean electrostatic potential, HSE06's valence-band top lies 0.45 eV below r²SCAN+rVV10's, and its conduction-band bottom 0.25 eV above r²SCAN+rVV10's, whose gap is 3.38 eV with the supercell's settings. Unless it is said below, a deep level stays put while those edges move, so its depth changes by that edge's shift.", "The level (+1/0) isn't settled, since if the localised hole comes out too deep, it comes out too near the valence band. The crossing (+1/−1) doesn't depend on that, and lies 0.91 eV above the valence-band top. At the level (0/−1) the hole is localised on a pair of S that were 3.26 Å apart. Its energy is taken from the orbital that it empties, in the distorted cell with that orbital filled, since r²SCAN would spread it out, and moves with the valence-band top from r²SCAN to HSE06.", "At a charge of −1, it has 4 S at 1.94 Å, where Si had 4 S at 2.14 Å. At a charge of +1, it has 4 S at 1.83 to 2.00 Å, where Si had 4 S at 2.14 Å, and lies 0.5 Å off the site, and 2 S atoms have moved 0.7 to 0.9 Å towards the defect's site. At a charge of 0 the defect has the localised hole. It is shared by two S, which close from 3.26 to 2.96 Å and hold 46% and 38% of its orbital.", "At a charge of 0 the defect can capture an electron from the conduction-band bottom, which frees 2.60 eV. The atoms then move, by 2.5 amu^½ Å in mass-weighted distance, and give 0.59 eV to phonons, so the emission peaks at 2.00 eV. Of that relaxation, 0.11 eV is the correction for the cell's size, mostly for the ions' polarisation beyond it. The motion and its forces are only those within the cell. By the forces that set off that motion, the phonons' mean energy is 50 meV, and so the Huang–Rhys factor is 12. That makes the band 0.41 eV wide at half its height in the cold, and 0.47 eV at 300 K. The two states' parabolas cross 1.7 eV up, which is the classical barrier to capture without light. Any error in HSE06's gap passes into these energies. Stiff modes rule the phonons' mean energy, so the Huang–Rhys factor is a lower bound. In our tests in GaN, this method's emission peaks were 0.15 to 0.9 eV too low.", "These numbers aren't settled, and are only for information. Counted from the valence-band top, the runs put the level (+1/0) at 0.34 eV.", "With the Fermi level less than 1.44 eV below the conduction-band bottom its energy is below zero, so it would form until it had pushed the Fermi level back."]}, "run_times": {"this_property": ["Our DFT code, r²SCAN single point, 2 runs (12 atoms): 7 s (36 k-points) and 8 s (150 k-points) on 4 vCPUs.", "Our DFT code, r²SCAN single point with band energies, 3 runs (12 atoms): from 8 s (36 k-points, bands at 20 k-points) to 20 s (36 k-points, bands at 109 k-points) on 4 vCPUs (Intel Xeon), summing to 38 s.", "Our DFT code, HSE06 single point with band energies (12 atoms, 20 k-points, bands at 5 k-points): 48 s on 16 vCPUs (AMD EPYC).", "Our DFT code, r²SCAN DFPT Γ-point phonons, permittivity and Born charges with their ground state (12 atoms, 36 k-points, further k-points of its own for the field's response): 50 s on 4 vCPUs (Intel Xeon 6975P-C).", "pydefect, finite-size charge corrections, 14 runs: 2 to 3 s each on 4 vCPUs (Intel Xeon), summing to 32 s.", "Its runs, timed or not, include those on the perfect crystal, and any on an element, but not those behind its hull of competing phases."]}}